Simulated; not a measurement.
{"fragment": "NHNH", "formula": "H2N2", "face": "TiN(100)", "about": "Part of a network of reactions for the thermal atomic layer deposition of TiN on itself. The slab was cut from the crystal at rev-vdW-DF2's lattice (a = 4.230 Å), and is 6.4 Å thick, with its lowest 50% of atoms held and N and Ti outermost. In rev-vdW-DF2 it had the lowest surface energy of 6 endings with the film's own formula, of 6 low-index faces that aren't polar, each in its smallest cell. In rev-vdW-DF2's tests of this slab with Cl, CO and an adatom, a finer k-mesh than the energies' moved an energy of adsorption by up to 0.03 eV (1.4%), a wider cell (where the site was the same) by 0.010 eV (0.5%), and more held layers by 0.12 eV (6.2%), where the percentages are of those energies' mean size. Its low work function can bring the program's warning of density in the vacuum, but 7.5 Å more vacuum moved the energies of NH₃, NH₂ and Br by under 0.001 eV (0.1% of their binding). Vibrations are taken on a rigid slab, so by the reduced mass the stretch of a bond to one of its N, other than H's, can be a quarter or more too low.", "method": "Plane-wave PAW DFT. rev-vdW-DF2 made the structures and vibrations, from starts that learned potentials proposed, and r²SCAN+rVV10, optB88-vdW and RPBE are single points on those structures. optB88-vdW is close kin to rev-vdW-DF2, so their agreement shows little, and RPBE has no dispersion, so it binds large fragments too weakly. A star marks what is adsorbed. Each fragment is alone in its cell on a clean face, where a film that grows is crowded and rough. Energies are electronic, with no zero-point energy unless they say so. The slab is Ti48N48, with its lowest 48 atoms held, in a cell of 1.07 nm² by 22.5 Å, with a dipole correction. Its k-mesh is 2×2 shifted for structures and 3×3 for energies, which are extrapolated from a Gaussian smearing of 0.2 eV. Each energy had a search for lower electronic states. rev-vdW-DF2's also tested for a magnet, and the other methods have spin only where it found one. Free molecules and solids were relaxed in rev-vdW-DF2 too, in cells and meshes of their own, and each method has one cutoff for them and the slab. Atoms count as bonded within 1.22 times the sum of their covalent radii plus 0.1 Å, and hollows of different stacking aren't told apart. Wavenumbers are with the slab held still, so by the reduced mass the stretch of a bond to one of its atoms is too low, by up to about half where that atom is much the lighter.", "search": "The learned potential PET-MAD relaxed 40 starts, which were made by docking it at random sites. It then tried 16 changes to the lowest. Another learned potential relaxed 96 more starts. DFT relaxed 2 of the proposed structures.", "known_errors": ["Against 9 binding energies of H, O and small molecules on Ru, Rh and Ir, derived from measurements, the mean absolute error was 0.33 eV (29% of the mean size) in rev-vdW-DF2, 0.49 (43%) in r²SCAN+rVV10, 0.33 (29%) in optB88-vdW and 0.29 (25%) in RPBE. In rev-vdW-DF2, all of them were too strong. RPBE's error is mostly that of NH₃ and two alkanes, which it binds too weakly or not at all. In rev-vdW-DF2, 7 differences between them of over 0.2 eV (0.61 on average) were 25% off, and 100% had the right sign. So rev-vdW-DF2 missed our pass mark (0.2 eV and 25%, with differences under 50% off and 85% right in sign). Trends between faces are barely tested. No measured case had a halogen, a precursor or a large ligand, or was on Mo or a compound.", "A random 75 early fragments were searched again, about three times as hard and from another seed. In rev-vdW-DF2 that found a state over 0.1 eV lower (3% of a mean formation energy) in 6 of them, by at most 0.8 eV. The larger ones among them had had about 50 to 65 starts on PET-MAD, where later ones have 112."], "adsorption_energy_eV": {"reaction": "NHNH(g) → NHNH*", "rev-vdW-DF2": -2.04, "r²SCAN+rVV10": -2.3, "optB88-vdW": -2.12, "RPBE": -1.32, "range": "0.98 eV, 50% of their mean size (0.26 eV without RPBE)", "signs": "agree"}, "formation_energy_eV": {"reaction": "2 NH3(g) → NHNH* + 2 H2(g)", "rev-vdW-DF2": 1.21, "r²SCAN+rVV10": 1.28, "optB88-vdW": 1.06, "RPBE": 1.94, "range": "0.88 eV, 64% of their mean size (0.22 eV without RPBE)", "signs": "agree"}, "desorption": {"about": "Whole, by detailed balance with an ideal gas, assuming that every collision sticks with no barrier, on 15 sites a nm². It may react sooner. The adsorbate's atoms vibrate harmonically on a rigid slab, with imaginary modes and those under 50 cm⁻¹ raised to that, which understates the entropy of what is loosely bound.", "°C": [200, 300, 400], "rev-vdW-DF2_zero_point_change_on_adsorbing_eV": 0.06, "free_energy_of_adsorption_at_10_Pa_eV": {"rev-vdW-DF2": [-0.76, -0.5, -0.25], "r²SCAN+rVV10": [-1.02, -0.77, -0.52], "optB88-vdW": [-0.84, -0.58, -0.33], "RPBE": [-0.04, 0.22, 0.47]}, "log10_rate_constant_per_s": {"rev-vdW-DF2": [-3.9, -0.3, 2.2], "r²SCAN+rVV10": [-6.7, -2.6, 0.2], "optB88-vdW": [-4.8, -1.0, 1.6], "RPBE": [3.8, 6.0, 7.6], "range": [10.5, 8.6, 7.4], "range_without_RPBE": [2.8, 2.3, 2.0]}}, "in_rev-vdW-DF2": {"bonded": "N to 1 Ti (×2)", "bonds_to_the_slab_Å": {"N1–Ti(s)": [2.06], "N3–Ti(s)": [2.06]}, "own_bonds_Å": {"N1–H2": 1.03, "N1–N3": 1.35, "N3–H4": 1.03}, "bader_charge_e": -0.72, "bader_charges_e": {"N1": -0.69, "H2": 0.33, "N3": -0.69, "H4": 0.33}, "work_function_eV": {"clean": 3.17, "with_it": 2.96}, "d_band_centre_of_the_bonded_atoms_when_clean_eV": 0.79, "largest_move_of_a_slab_atom_Å": 0.22, "wavenumbers_cm-1": "162 252 359 361 389 466 493 1096 1214 1400 3321 3348", "poses_and_their_eV_above_it_on_the_structures_mesh": [["N to 1 Ti (×2)", 0.0], ["N to 1 Ti; N to 2 Ti", 0.66]], "structure_Å": "N1 0.00 0.00 1.98; H2 0.22 0.34 2.92; N3 -0.75 -1.13 1.98; H4 -0.98 -1.46 2.92; Ti(s) 0.44 0.66 0.07; Ti(s) -1.19 -1.79 0.07"}, "run_times": ["a search for a fragment's poses with the learned potential PET-MAD (100 atoms): 154 s on 16 vCPUs (Intel Xeon).", "relaxations with a learned potential, and not DFT (100 atoms): 13 s on one shared H100.", "rev-vdW-DF2 relaxation of a slab, 3 runs (96 to 100 atoms): 55 to 72 s each on 16 vCPUs (AMD EPYC, Intel Xeon).", "rev-vdW-DF2 single point on a slab, with a search for lower electronic states, 3 runs (96 to 100 atoms): 50 to 317 s each on 16 vCPUs (AMD EPYC, Intel Xeon).", "r²SCAN+rVV10 single point on a slab, with a search for lower electronic states, 2 runs (96 to 100 atoms): 127 to 131 s each on 16 vCPUs (AMD EPYC).", "optB88-vdW single point on a slab, with a search for lower electronic states, 2 runs (96 to 100 atoms): 67 to 105 s each on 16 vCPUs (AMD EPYC, Intel Xeon).", "RPBE single point on a slab, with a search for lower electronic states, 2 runs (96 to 100 atoms): 45 to 47 s each on 16 vCPUs (AMD EPYC, Intel Xeon).", "rev-vdW-DF2 force constants of an adsorbate by finite differences in the DFT code (100 atoms): 322 s on 16 vCPUs (AMD EPYC)."]}